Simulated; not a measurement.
{"material": "amorphous In₇₈Sn₁₂W₁₀ oxide", "family": "amorphous oxide semiconductors", "design": {"base": "In", "second": "Sn", "second_percent": 12, "third": "W", "third_percent": 10, "fourth": null, "fourth_percent": 0}, "nominal_atomic_percent": {"In": 28.78, "O": 63.1, "Sn": 4.43, "W": 3.69}, "method": "One cell of this glass, which learned potentials quenched from the melt and DFT then relaxed. One cell's values scatter about the glass's. Springs kept the hot anions from pairing. So fast a quench leaves more disorder than a real glass has, and the composition may really crystallise or unmix. VASP then calculated the cells in r²SCAN+rVV10 at one k-point, without spin. A cell counts as relaxed if no force is over 0.15 eV/Å. A learned potential proposes how the ions follow a strain or a field, and directions in which it slides are pinned. That can leave one cell's modulus a fifth too high. The moduli are Voigt's averages, an upper bound. Neighbours are counted within 1.32 times the cation's usual distance to its three nearest anions, and their means are over the cations. The mean bond length averages each kind of bond's median. The formation energy is from the elements' crystals and molecules, whose runs had their own cutoff and k-meshes, with no correction. The electrons' responses are plain r²SCAN's. ε∞ is from our DFT code, by perturbation theory on a 3×3×3 mesh, with the cells as VASP had relaxed them. The ions' part of κ is VASP's, with Born charges from a finite field at one k-point. The spectrum is VASP's, of independent electrons on a 3×3×3 mesh, with the empty bands raised by HSE06's shift. Tauc's line is fitted where α is 30,000 to 200,000 per cm, and no gap is given where it ends well below the cells' lowest transitions. The index is at 633 nm, from our DFT code's ε∞, with that spectrum's dispersion.", "check_against_measurements": {"summary": "Against measurements on dense films and bulk glasses of oxides and oxynitrides, this method's mean error, and its root-mean-square error in a change, were: density 1% low and 5% (45 cases); Young's modulus 18% low and 21% (29 cases); index 1% high and 3% (34 cases); dielectric constant κ 3% low and 37% (76 cases); Tauc gap 13% low and 23% (31 cases, and 1 with no value). Over amorphous materials of all sorts, they were 1% high and 2% for 50 bond lengths, and 1% high and 13% for 53 coordination numbers. No formation energy or thermal conductivity was compared. Those cases had ε∞ from VASP's finite field at one k-point, so the index and κ with our DFT code's ε∞ haven't been compared with measurements.", "properties": {"density": {"bar": "met", "least_change_taken_as_resolved": "12%"}, "Young's modulus": {"bar": "missed, with an error in a change of 21% (23% among films), against a bar of 11% and 64% for predicting no change", "least_change_taken_as_resolved": "26%"}, "refractive index": {"bar": "missed, with an error in a change of 4.1% among films, against a bar of 3.5% and 19% for predicting no change", "least_change_taken_as_resolved": "7%"}, "dielectric constant κ": {"bar": "missed, with an error in a change of 37% (45% among films), against a bar of 15% and 90% for predicting no change", "least_change_taken_as_resolved": "57%"}, "mean bond length": {"bar": "missed, with an error in a change of 2.7% among films, against a bar of 2% and 22% for predicting no change", "least_change_taken_as_resolved": "4%"}, "mean coordination number": {"bar": "missed, with an error in a change of 13% (15% among films), against a bar of 10% and 69% for predicting no change", "least_change_taken_as_resolved": "17%"}}}, "atoms_in_the_cell": {"In": 28, "O": 62, "Sn": 4, "W": 4}, "density_g_per_cm3": 7.019, "youngs_modulus_gpa": 92.292, "mean_coordination": 5.833, "mean_bond_length_angstrom": 2.127, "formation_energy_ev_per_atom": -1.854, "static_dielectric_constant": 20.726, "refractive_index": 2.171, "tauc_gap_ev": 2.948, "bulk_modulus_gpa": 98.592, "shear_modulus_gpa": 34.335, "electronic_dielectric_constant": 4.469, "hse06_gap_between_levels_at_gamma_ev": 2.665, "failures": [], "structure_from_the_learned_potential": {"cubic_cell_side_angstrom": 10.937, "positions_angstrom": {"In": [[3.357, 1.015, 2.128], [6.647, 7.074, 3.416], [9.928, 9.759, 8.591], [1.121, 2.976, 3.733], [4.477, 3.936, 3.645], [6.715, 8.177, 8.953], [1.738, 1.363, 9.194], [3.298, 9.115, 10.668], [9.414, 5.187, 1.505], [4.76, 3.468, 8.678], [8.076, 9.798, 0.388], [4.88, 0.602, 10.0], [7.064, 9.497, 5.88], [6.776, 2.422, 6.111], [3.838, 1.044, 6.05], [7.569, 0.799, 8.748], [9.829, 7.832, 3.622], [8.579, 1.039, 3.531], [10.316, 1.968, 6.812], [9.947, 1.794, 0.389], [5.536, 5.969, 6.486], [0.985, 10.886, 4.803], [7.945, 4.397, 8.794], [5.737, 10.556, 3.136], [1.814, 6.329, 3.588], [1.106, 6.902, 0.511], [3.133, 6.511, 8.806], [2.136, 3.88, 6.616]], "O": [[0.848, 2.676, 10.798], [8.898, 5.781, 6.021], [2.781, 3.011, 2.327], [6.223, 7.398, 1.43], [1.859, 7.847, 9.772], [7.503, 10.467, 2.219], [0.251, 0.343, 7.934], [0.707, 3.053, 8.093], [3.928, 0.086, 3.971], [4.374, 10.557, 1.013], [0.184, 9.436, 3.598], [3.846, 7.59, 6.623], [8.012, 8.438, 4.304], [3.673, 2.453, 10.457], [1.895, 5.025, 9.996], [8.594, 5.978, 3.304], [7.095, 6.193, 9.565], [9.99, 0.589, 2.043], [1.27, 5.826, 7.29], [6.984, 0.471, 4.821], [8.263, 10.306, 7.369], [10.14, 0.987, 4.982], [5.018, 4.34, 1.555], [2.516, 4.57, 4.539], [2.431, 10.029, 6.002], [0.116, 6.655, 2.375], [2.564, 5.774, 1.642], [1.438, 0.533, 2.736], [10.374, 3.83, 2.864], [4.874, 2.734, 5.299], [8.012, 2.997, 4.524], [9.094, 0.346, 10.096], [6.621, 7.685, 6.948], [6.61, 1.425, 0.005], [3.181, 2.285, 7.672], [8.698, 8.552, 9.769], [7.397, 4.731, 1.253], [5.74, 1.581, 8.117], [5.394, 8.698, 4.314], [9.238, 3.453, 10.225], [1.911, 1.85, 5.31], [6.451, 10.105, 9.776], [9.86, 5.232, 8.234], [3.117, 10.738, 9.348], [0.16, 6.675, 5.03], [8.18, 2.438, 1.781], [6.43, 4.258, 7.337], [9.942, 8.972, 1.352], [10.339, 8.01, 7.372], [8.409, 2.417, 7.566], [5.503, 2.047, 2.357], [1.835, 8.884, 1.374], [2.828, 8.044, 4.136], [0.709, 10.898, 0.086], [4.31, 5.22, 10.167], [5.534, 5.624, 4.43], [4.677, 7.809, 9.714], [10.871, 3.768, 5.571], [10.401, 5.806, 10.815], [3.84, 5.028, 7.461], [4.96, 10.175, 6.358], [6.337, 3.715, 10.23]], "Sn": [[9.281, 4.482, 4.523], [3.085, 4.142, 0.538], [0.092, 4.248, 9.632], [5.95, 5.849, 0.222]], "W": [[0.421, 10.089, 1.672], [6.577, 2.895, 1.077], [10.523, 6.36, 6.811], [3.789, 8.893, 5.423]]}}, "structure_relaxed_by_dft": {"cubic_cell_side_angstrom": 10.862, "positions_angstrom": {"In": [[3.334, 1.164, 1.921], [6.593, 7.108, 3.368], [10.083, 9.654, 8.777], [1.112, 3.021, 3.73], [4.474, 3.918, 3.605], [7.157, 8.185, 8.639], [1.769, 1.319, 9.181], [3.199, 9.011, 10.722], [9.273, 5.098, 1.514], [4.779, 3.413, 8.514], [7.876, 9.463, 0.519], [4.914, 0.491, 9.965], [7.05, 9.482, 5.778], [6.746, 2.352, 6.058], [3.817, 1.071, 5.978], [7.568, 0.72, 8.72], [9.768, 7.775, 3.563], [8.48, 1.113, 3.472], [10.298, 1.948, 6.758], [9.77, 1.747, 0.362], [5.535, 5.896, 6.412], [1.013, 10.85, 4.734], [7.883, 4.397, 8.714], [5.601, 10.532, 3.085], [1.821, 6.315, 3.514], [1.0, 6.848, 0.458], [3.055, 6.448, 8.728], [2.149, 3.87, 6.57]], "O": [[0.781, 2.573, 10.728], [8.794, 5.801, 6.0], [2.729, 3.122, 2.34], [6.533, 7.572, 1.335], [1.744, 7.835, 9.646], [7.404, 10.517, 2.223], [0.282, 0.335, 7.927], [0.756, 3.02, 8.026], [3.85, 0.319, 3.898], [4.365, 10.422, 1.087], [0.244, 9.351, 3.61], [3.805, 7.578, 6.781], [7.985, 8.448, 4.226], [3.583, 2.257, 10.691], [1.849, 4.977, 9.943], [8.458, 5.92, 3.281], [6.913, 6.203, 9.282], [9.932, 0.612, 2.052], [1.297, 5.806, 7.271], [6.923, 0.519, 4.826], [8.178, 9.941, 7.497], [10.062, 0.992, 4.924], [4.997, 4.478, 1.476], [2.506, 4.589, 4.525], [2.411, 9.986, 5.997], [0.082, 6.535, 2.341], [2.59, 5.854, 1.563], [1.466, 0.531, 2.627], [10.275, 3.798, 2.885], [4.825, 2.801, 5.33], [7.905, 3.016, 4.453], [8.975, 0.202, 10.12], [6.569, 7.641, 6.749], [6.558, 1.37, 0.103], [3.189, 2.239, 7.689], [8.872, 8.348, 9.846], [7.296, 4.857, 0.944], [5.722, 1.466, 8.086], [5.322, 8.691, 4.278], [9.141, 3.304, 9.988], [1.852, 1.893, 5.332], [6.432, 9.85, 9.746], [9.801, 5.178, 8.158], [3.124, 10.591, 9.345], [0.16, 6.627, 4.974], [8.143, 2.636, 1.712], [6.441, 4.188, 7.217], [9.809, 8.889, 1.488], [10.281, 7.956, 7.359], [8.368, 2.267, 7.461], [5.446, 2.217, 2.338], [1.767, 8.75, 1.432], [2.834, 7.95, 4.226], [0.644, 10.653, 10.861], [4.297, 5.026, 9.944], [5.483, 5.637, 4.34], [4.532, 7.557, 10.045], [10.77, 3.816, 5.588], [10.264, 5.666, 10.734], [3.836, 4.992, 7.335], [4.94, 10.132, 6.326], [6.302, 3.562, 10.007]], "Sn": [[9.185, 4.483, 4.528], [3.092, 4.161, 0.53], [0.071, 4.153, 9.553], [5.784, 6.116, 0.083]], "W": [[0.386, 10.033, 1.689], [6.505, 2.996, 0.966], [10.47, 6.32, 6.757], [3.768, 8.824, 5.514]]}}, "run_times": ["r²SCAN response to a field in our DFT code, 4 runs (97 to 103 atoms): 34 to 41 s each on one H100."]}